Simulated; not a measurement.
{"formula": "CsKZrS3", "space_group": "C2/c", "property": "point defect", "of": {"defect": "Ba on K's site"}, "method": {"name": "HSE06 supercell at one k-point, with the atoms held where r²SCAN+rVV10 left them after a search in PBEsol, and corrected for its size", "program": "VASP 6.6.1, with our DFT code for the band gap and the permittivities, and pydefect 0.10.1 for the correction"}, "notes": ["Charges from +1 to −1 were calculated, in a supercell of 48 atoms whose images lie 11.3 Å apart. There, at one mean-value k-point, away from Γ, VASP relaxed ten defect structures with PBEsol, and then, with r²SCAN+rVV10, the best at each charge that the defect held. A relaxation stops, often at its first step in the second functional, once it is predicted to gain under 4 meV more in the first or 8 meV in the second, and that gain is counted. One that runs out of steps may have up to 50 meV left. The size correction (after Kumagai and Oba) uses a static permittivity of 7.5 to 14.9 by axis.", "The remaining notes are on the crystal's structure and ground state.", "The gap in r²SCAN+rVV10 is typically 20 to 30% too narrow, by our tests."], "caution": "Some of these results are doubtful; see the notes after them.", "values": {"stable_charges": null, "transition_levels": null}, "structure": {"cell": {"a": 7.427, "b": 14.812, "c": 6.937, "beta": 102.75}, "sites": [["Cs", "4e", 0, 0.2561, 0.25], ["K", "4e", 0, 0.5879, 0.25], ["Zr", "4e", 0, 0.9522, 0.25], ["S", "4e", 0, 0.792, 0.25], ["S", "8f", 0.2179, 0.0408, 0.5029]], "relaxed_in": "r²SCAN+rVV10", "starting_structure": "a calculated one from the Alexandria database"}, "ground_state": {"method": "r²SCAN+rVV10", "program": "our DFT code", "energy_above_hull_meV_per_atom": 22, "magnetic_order": "none"}, "notes_on_the_results": {"notes": ["VASP then ran HSE06 on three of the defect's structures and on the perfect cell, with the atoms held. Those are the states that were stable in r²SCAN or might become so, and the hybrid hasn't tested any other charge. The valence-band top is the perfect cell's highest level, moved by r²SCAN's step from its k-point to the true top, and the gap of 3.0 eV is HSE06's by our DFT code.", "Its levels in HSE06 aren't settled, since not every run finished soundly.", "Counting from the valence-band top, the study from r²SCAN+rVV10's energies, in the same gap, has (+1/0) at 2.30 eV. That study's energy at a charge of 0 isn't plain r²SCAN's, whose self-interaction tends to spread a carrier. The trapped electron's energy is taken from its orbital, as calculated in the same structure without that carrier.", "These further numbers aren't settled. By HSE06's own states, at +1 and 0, (+1/0) lies 0.37 eV below the conduction-band bottom."], "on_the_method": {"known_error": "Twenty donors' levels were 0.13 eV from measured ones on average, but the eight deeper than 0.1 eV were 0.3 off and the worst 1.2."}}, "run_times": {"this_property": ["Our DFT code, r²SCAN single point, 2 runs (12 atoms): 10 s (24 k-points) and 27 s (120 k-points) on 4 vCPUs (Intel Xeon).", "Our DFT code, r²SCAN single point with band energies (12 atoms, 24 k-points, bands at 82 k-points): 7 s on 16 vCPUs (AMD EPYC).", "Our DFT code, r²SCAN single point with band energies, 2 runs (12 atoms): 17 s (60 k-points, bands at 4 k-points) and 24 s (24 k-points, bands at 40 k-points) on 4 vCPUs (Intel Xeon).", "Our DFT code, HSE06 single point with band energies (12 atoms, 24 k-points, bands at 2 k-points): 57 s on 16 vCPUs (AMD EPYC).", "Our DFT code, r²SCAN DFPT Γ-point phonons, permittivity and Born charges with their ground state (12 atoms, 45 k-points, further k-points of its own for the field's response): 44 s on 16 vCPUs (AMD EPYC).", "pydefect, finite-size charge corrections, 18 runs: 1 to 3 s each on 4 vCPUs (AMD EPYC), summing to 33 s.", "Its runs, timed or not, include those on the perfect crystal, and the semilocal search for the defect's structures."]}}